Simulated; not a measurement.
{"formula": "FePt2", "space_group": "I4/mmm", "property": "magnetocrystalline anisotropy and orbital moments", "method": {"name": "r²SCAN with spin–orbit coupling, in the projected form, by second variation, summed by tetrahedra", "program": "dft", "known_error": "On 20 ferromagnetic metals in our tests, given their measured structures and orders, it had the measured easy direction for 16 and the anisotropy constant within a factor of two for 10, but another order can reverse its sign. r²SCAN has no unique form for spins that can tilt. On 60 random magnets with small cells, in the DFT code but with smearing, older PAW data and coarser k-meshes, the spin–orbit part in its multicollinear form, which we trust less, differed from the projected form's by a median of 21%, and had the other sign for 6. In the projected form, second variation came within 10% of self-consistent runs for 56 of the 58 of those that had both."}, "notes": ["The anisotropy field is 2K/M, the magnetic hardness is √(K/μ₀M²), and the bound on the energy product is for a coercivity as large as that field.", "With so heavy an element, second variation can be a third off a self-consistent result.", "The anisotropy is for 0 K, and includes the dipolar energy. We haven't tested the orbital moments against measurements.", "The remaining notes are on the crystal's structure and ground state.", "r²SCAN puts the magnetic metals Cr, Fe and Co too low in energy beside many of their compounds, so one that has been made can seem unstable, most of all where that element is among its competing phases.", "r²SCAN can give a metal moments that are too large, or that the real one lacks, and can choose the wrong order."], "structure": {"cell": {"a": 2.746, "c": 11.44}, "sites": [["Fe", "2a", 0, 0, 0], ["Pt", "4e", 0, 0, 0.3424]], "relaxed_in": "r²SCAN", "starting_structure": "a calculated one from the Alexandria database"}, "values": {"anisotropy_constant_MJ_per_m3": 2.92, "anisotropy_energy_meV_per_magnetic_atom": 0.79, "easy_axis": "c", "direction_is_clear_of_the_k_point_error": true, "anisotropy_field_T": 6.9, "magnetic_hardness_parameter": 1.8, "bound_on_the_energy_product_kJ_per_m3": 225, "spin_magnetisation_T": 1.06, "orbital_moments_μB": {"spins along c": {"Fe": 0.055, "Pt": 0.066}, "spins along a": {"Fe": 0.058, "Pt": 0.071}}}, "ground_state": {"method": "r²SCAN", "program": "dft", "energy_above_hull_meV_per_atom": 4, "magnetic_order": "ferromagnetic"}, "notes_on_the_results": {"notes": ["Spin–orbit coupling is added to the collinear state by second variation. In r²SCAN the spin moments within atomic spheres are Fe 3.34, Pt 0.35 μB. The magnetic atoms are taken to be those of Fe.", "The easy axis is c. Spins at right angles to it, along a, cost 0.79 meV per magnetic atom more, so K = 2.92 MJ/m³, to within about 0.11 from the k-points and how they are summed.", "In meV per magnetic atom, the energy along a less that along c is made of +0.87 from spin–orbit coupling in second variation with smearing, −0.01 from removing the smearing and −0.08 from the dipolar fields between the atoms (without a sample's shape). Half the change in each element's spin–orbit energy is Fe −0.59, Pt +1.54. That splits what two elements cause together equally between them, and would add up to the first part if second order were exact.", "Orbital moments are means over a site's atoms, projected on orthogonalised (Löwdin) atomic orbitals, in second variation, and positive where parallel to the atom's spin.", "The dipolar part is summed over the spin density of the run without spin–orbit coupling. It leaves out each atom's field on itself, taking an atom to be all the points that lie nearest to it.", "In its projected form, r²SCAN sees the spin density only along the direction that is being tested, so a tilt of the spins away from that direction has no exchange field.", "The finest k-mesh has 30,375 points. The directions' energies are summed on it by tetrahedra, which have no smearing but converge more slowly with the k-mesh. The density, the spin and orbital moments and the elements' shares have a Gaussian smearing of 0.1 eV. The PAW data and the cutoff, of 627 eV, are the defaults of the DFT code."]}, "run_times": {"this_property": ["r²SCAN single point (3 atoms, 1,125 k-points, spin-polarised): 26 s on 4 vCPUs (Intel Xeon).", "NumPy and SciPy, dipolar sum over the spin density: 4 s on 4 vCPUs (Intel Xeon).", "r²SCAN single point with force-theorem magnetic anisotropy, continued from the converged state, 2 runs (3 atoms, 1,125 k-points, spin-polarised): 2.6 min (9,000-point k-mesh for the non-self-consistent bands) and 7.1 min (30,375-point k-mesh for the non-self-consistent bands) on 4 vCPUs (Intel Xeon).", "Together these used 41 vCPU-minutes."]}}